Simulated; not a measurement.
{"formula": "C15H12N4O", "space_group": "P-1", "property": "spin–orbit splittings at the band edges", "method": {"name": "r²SCAN with spin–orbit coupling", "program": "dft", "known_error": "In our tests on 11 semiconductors with no atom heavier than tellurium, r²SCAN's split-off energies were typically 5% under the measured ones (in Carrier and Wei, arXiv:cond-mat/0403409), while its gaps are usually too narrow, and its spin splittings have had only one test against measurement (Sakano et al., arXiv:1205.3005)."}, "notes": ["The bands, and so the gap, were made self-consistent with spin–orbit coupling, with no atom moved.", "The crystal has an inversion, which with time reversal keeps every level twofold, so no band's spins are split.", "Coordinates of k are in the reciprocal axes of the conventional cell.", "The remaining notes are on the crystal's structure and ground state.", "In a crystal of molecules, the gap in r²SCAN+rVV10 was typically 35 to 45% narrower than by G₀W₀ in our tests."], "values": {"r²SCAN_gap_without_the_coupling_eV": 2.47, "r²SCAN_gap_with_the_coupling_eV": 2.47, "valence_top_at": "zone-boundary point k = (0.5, 0, 0.5)", "conduction_bottom_at": "zone-boundary point k = (0.5, 0, 0)", "valence_spin_splitting_meV": 0, "valence_spin_splitting_coefficient_α_eV_Å": 0, "conduction_spin_splitting_meV": 0, "conduction_spin_splitting_coefficient_α_eV_Å": 0}, "structure": {"cell": {"a": 3.764, "b": 10.496, "c": 15.216, "alpha": 76.17, "beta": 84.34, "gamma": 81.23}, "sites": [["C", "2i", 0.0435, 0.31, 0.2064], ["C", "2i", 0.092, 0.3398, 0.2889], ["C", "2i", 0.0743, 0.8163, 0.7971], ["C", "2i", 0.1128, 0.4025, 0.1258], ["C", "2i", 0.1988, 0.46, 0.2908], ["C", "2i", 0.1947, 0.906, 0.7196], ["C", "2i", 0.2225, 0.5218, 0.1279], ["C", "2i", 0.2634, 0.5517, 0.2104], ["C", "2i", 0.2627, 0.0428, 0.8178], ["C", "2i", 0.2872, 0.0246, 0.728], ["C", "2i", 0.3181, 0.2605, 0.6434], ["C", "2i", 0.3242, 0.1686, 0.9241], ["C", "2i", 0.3863, 0.6944, 0.4953], ["C", "2i", 0.3993, 0.9107, 0.426], ["C", "2i", 0.4033, 0.1243, 0.6494], ["H", "2i", 0.048, 0.2688, 0.3523], ["H", "2i", 0.0791, 0.379, 0.0619], ["H", "2i", 0.0577, 0.1524, 0.955], ["H", "2i", 0.1596, 0.2976, 0.6976], ["H", "2i", 0.2113, 0.8834, 0.6532], ["H", "2i", 0.2337, 0.4825, 0.3551], ["H", "2i", 0.2755, 0.5919, 0.0645], ["H", "2i", 0.2977, 0.6201, 0.5526], ["H", "2i", 0.3194, 0.0142, 0.4277], ["H", "2i", 0.3507, 0.6448, 0.2121], ["H", "2i", 0.3695, 0.2698, 0.9192], ["H", "2i", 0.4751, 0.9013, 0.036], ["O", "2i", 0.3581, 0.1536, 0.8315], ["N", "2i", 0.0563, 0.8428, 0.879], ["N", "2i", 0.1541, 0.9543, 0.889], ["N", "2i", 0.2941, 0.8215, 0.4983], ["N", "2i", 0.4222, 0.3509, 0.5719]], "relaxed_in": "r²SCAN+rVV10", "starting_structure": "a measured one from the Crystallography Open Database"}, "ground_state": {"method": "r²SCAN+rVV10", "program": "dft", "energy_above_hull_meV_per_atom": 270, "magnetic_order": "none"}, "notes_on_the_results": {"notes": ["Without the coupling, neither edge is a threefold level that lies clear of the other bands, so no split-off energy is given."]}, "run_times": {"this_property": ["r²SCAN single point, 2 runs (64 atoms): 11 s (20 k-points) and 37 s (80 k-points) on 16 vCPUs (Intel Xeon).", "r²SCAN single point with band energies, 2 runs (64 atoms, 20 k-points): 8 s (bands at 31 k-points) and 34 s (bands at 72 k-points) on 16 vCPUs.", "r²SCAN+SOC single point with band energies (64 atoms, 20 k-points, with a search for the band edges over many further k-points): 14 s on 16 vCPUs (AMD EPYC).", "Together these used 28 vCPU-minutes."]}}